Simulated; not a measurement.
{"series": "surface segregation, as the dopant changes (crystal: Si; face: (001)-2×1; cover: H; strain: strained by −3.0% in its plane)", "what_changes": "the dopant", "about": "These values are gathered from the members' own records, and the series may have further members that aren't given here. A pair of members is compared in the methods that have both. The methods disagree on it if two put it in opposite orders, each by more than any stated margin, and it's otherwise too close to tell if one is within that margin. Signs are counted likewise. A percentage is null where the mean size is within the margin. Agreement between methods doesn't show that they're right.", "quantities": [{"quantity": "the segregation energy from a deep layer to the lowest site in the outermost layer of the atoms that it replaces, with any cover left in place, in eV", "methods_and_checks": ["Plane-wave PAW DFT on slabs in the DFT code, with no zero-point terms. The structures were relaxed with r²SCAN+rVV10, and any other method is a single point on those. This sort of step missed our check against measurements. Against 6 measured segregation enthalpies on Si(001) and Ge(001), r²SCAN+rVV10 was off by 0.29 eV on average (53% of their mean size), and too low in 4. On the same structures the error was 0.30 eV (53%) in HSE06-D3(BJ), 0.26 eV (47%) in rev-vdW-DF2, 0.28 eV (51%) in RPBE. Of 9 differences over 0.3 eV between those cases, r²SCAN+rVV10 had the right sign in 8, and was off by 0.39 eV (72%) on average. The references are all one laboratory's, from growth that may not have reached equilibrium, and no compound was checked. RPBE has no dispersion term, so can put a state that dispersion binds, as it does a large adsorbed molecule, far too high. The methods' agreement is therefore also counted without it. "], "members": [{"member": "As", "note": "The program warned of one of its states in HSE06-D3(BJ).", "r²SCAN+rVV10": 0.46, "HSE06-D3(BJ)": 0.47, "rev-vdW-DF2": 0.43, "RPBE": 0.43}, {"member": "C", "r²SCAN+rVV10": -0.75, "HSE06-D3(BJ)": -0.82, "rev-vdW-DF2": -0.67, "RPBE": -0.77}, {"member": "Ge", "r²SCAN+rVV10": 0.08, "HSE06-D3(BJ)": 0.07, "rev-vdW-DF2": 0.06, "RPBE": 0.05}, {"member": "P", "note": "The program warned of one of its states in HSE06-D3(BJ).", "r²SCAN+rVV10": 0.31, "HSE06-D3(BJ)": 0.29, "rev-vdW-DF2": 0.3, "RPBE": 0.28}, {"member": "Te", "note": "Its own record lists a doubt. The program warned of one of its states in HSE06-D3(BJ).", "r²SCAN+rVV10": -0.84, "HSE06-D3(BJ)": -0.94, "rev-vdW-DF2": -0.75, "RPBE": -0.74}], "agreement": {"margin": 0.03, "all methods but RPBE": {"on_each_member's_sign": {"agree": 5, "disagree": 0}, "on_each_pair's_order": {"agree": 10, "disagree": 0}}, "all methods": {"on_each_member's_sign": {"agree": 5, "disagree": 0}, "on_each_pair's_order": {"agree": 9, "disagree": 0, "too_close_to_tell": 1}}, "HSE06-D3(BJ) against r²SCAN+rVV10": {"on_each_member's_sign": {"agree": 5, "disagree": 0}, "on_each_pair's_order": {"agree": 10, "disagree": 0}, "mean_difference": -0.038, "mean_absolute_difference_as_percent_of_the_mean_size": 8.6, "mean_absolute_difference_in_changes_between_members_as_percent_of_their_mean_size": 7.7}, "rev-vdW-DF2 against r²SCAN+rVV10": {"on_each_member's_sign": {"agree": 5, "disagree": 0}, "on_each_pair's_order": {"agree": 10, "disagree": 0}, "mean_difference": 0.022, "mean_absolute_difference_as_percent_of_the_mean_size": 9.4, "mean_absolute_difference_in_changes_between_members_as_percent_of_their_mean_size": 9.3}, "RPBE against r²SCAN+rVV10": {"on_each_member's_sign": {"agree": 5, "disagree": 0}, "on_each_pair's_order": {"agree": 9, "disagree": 0, "too_close_to_tell": 1}, "mean_difference": -0.002, "mean_absolute_difference_as_percent_of_the_mean_size": 8.6, "mean_absolute_difference_in_changes_between_members_as_percent_of_their_mean_size": 7.4}}}, {"quantity": "the segregation energy from a deep layer to the lowest site in the second outermost layer of the atoms that it replaces, with any cover left in place, in eV", "methods_and_checks": ["Plane-wave PAW DFT on slabs in the DFT code, with no zero-point terms. The structures were relaxed with r²SCAN+rVV10, and any other method is a single point on those. This sort of step missed our check against measurements. Against 6 measured segregation enthalpies on Si(001) and Ge(001), r²SCAN+rVV10 was off by 0.29 eV on average (53% of their mean size), and too low in 4. On the same structures the error was 0.30 eV (53%) in HSE06-D3(BJ), 0.26 eV (47%) in rev-vdW-DF2, 0.28 eV (51%) in RPBE. Of 9 differences over 0.3 eV between those cases, r²SCAN+rVV10 had the right sign in 8, and was off by 0.39 eV (72%) on average. The references are all one laboratory's, from growth that may not have reached equilibrium, and no compound was checked. RPBE has no dispersion term, so can put a state that dispersion binds, as it does a large adsorbed molecule, far too high. The methods' agreement is therefore also counted without it. "], "members": [{"member": "As", "note": "The program warned of one of its states in HSE06-D3(BJ).", "r²SCAN+rVV10": 0.06, "HSE06-D3(BJ)": 0.08, "rev-vdW-DF2": 0.04, "RPBE": 0.05}, {"member": "C", "r²SCAN+rVV10": -0.56, "HSE06-D3(BJ)": -0.57, "rev-vdW-DF2": -0.52, "RPBE": -0.54}, {"member": "Ge", "r²SCAN+rVV10": -0.01, "HSE06-D3(BJ)": -0.01, "rev-vdW-DF2": -0.02, "RPBE": -0.02}, {"member": "P", "note": "The program warned of one of its states in HSE06-D3(BJ).", "r²SCAN+rVV10": 0.0, "HSE06-D3(BJ)": 0.0, "rev-vdW-DF2": -0.01, "RPBE": 0.0}, {"member": "Te", "note": "Its own record lists a doubt. The program warned of one of its states in HSE06-D3(BJ).", "r²SCAN+rVV10": -0.27, "HSE06-D3(BJ)": -0.26, "rev-vdW-DF2": -0.24, "RPBE": -0.22}], "agreement": {"margin": 0.03, "all methods but RPBE": {"on_each_member's_sign": {"agree": 3, "disagree": 0, "too_close_to_tell": 2}, "on_each_pair's_order": {"agree": 9, "disagree": 0, "too_close_to_tell": 1}}, "all methods": {"on_each_member's_sign": {"agree": 3, "disagree": 0, "too_close_to_tell": 2}, "on_each_pair's_order": {"agree": 9, "disagree": 0, "too_close_to_tell": 1}}, "HSE06-D3(BJ) against r²SCAN+rVV10": {"on_each_member's_sign": {"agree": 3, "disagree": 0, "too_close_to_tell": 2}, "on_each_pair's_order": {"agree": 9, "disagree": 0, "too_close_to_tell": 1}, "mean_difference": 0.004, "mean_absolute_difference_as_percent_of_the_mean_size": 4.4, "mean_absolute_difference_in_changes_between_members_as_percent_of_their_mean_size": 4.6}, "rev-vdW-DF2 against r²SCAN+rVV10": {"on_each_member's_sign": {"agree": 3, "disagree": 0, "too_close_to_tell": 2}, "on_each_pair's_order": {"agree": 9, "disagree": 0, "too_close_to_tell": 1}, "mean_difference": 0.006, "mean_absolute_difference_as_percent_of_the_mean_size": 12.2, "mean_absolute_difference_in_changes_between_members_as_percent_of_their_mean_size": 10.6}, "RPBE against r²SCAN+rVV10": {"on_each_member's_sign": {"agree": 3, "disagree": 0, "too_close_to_tell": 2}, "on_each_pair's_order": {"agree": 9, "disagree": 0, "too_close_to_tell": 1}, "mean_difference": 0.01, "mean_absolute_difference_as_percent_of_the_mean_size": 10.0, "mean_absolute_difference_in_changes_between_members_as_percent_of_their_mean_size": 9.9}}}, {"quantity": "the segregation energy from a deep layer to a bare top site, whose covering atom goes to the gas as half a molecule, in eV", "methods_and_checks": ["Plane-wave PAW DFT on slabs in the DFT code, with no zero-point terms. The structures were relaxed with r²SCAN+rVV10, and any other method is a single point on those. This sort of step missed our check against measurements. Against 6 measured segregation enthalpies on Si(001) and Ge(001), r²SCAN+rVV10 was off by 0.29 eV on average (53% of their mean size), and too low in 4. On the same structures the error was 0.30 eV (53%) in HSE06-D3(BJ), 0.26 eV (47%) in rev-vdW-DF2, 0.28 eV (51%) in RPBE. Of 9 differences over 0.3 eV between those cases, r²SCAN+rVV10 had the right sign in 8, and was off by 0.39 eV (72%) on average. The references are all one laboratory's, from growth that may not have reached equilibrium, and no compound was checked. RPBE has no dispersion term, so can put a state that dispersion binds, as it does a large adsorbed molecule, far too high. The methods' agreement is therefore also counted without it. "], "members": [{"member": "As", "note": "The program warned of one of its states in HSE06-D3(BJ).", "r²SCAN+rVV10": -0.83, "HSE06-D3(BJ)": -0.88, "rev-vdW-DF2": -0.84, "RPBE": -0.94}, {"member": "P", "note": "The program warned of one of its states in HSE06-D3(BJ).", "r²SCAN+rVV10": -0.57, "HSE06-D3(BJ)": -0.65, "rev-vdW-DF2": -0.54, "RPBE": -0.66}, {"member": "Te", "note": "Its own record lists a doubt. The program warned of one of its states in HSE06-D3(BJ).", "r²SCAN+rVV10": -1.67, "HSE06-D3(BJ)": -1.66, "rev-vdW-DF2": -1.58, "RPBE": -1.66}], "agreement": {"margin": 0.03, "all methods but RPBE": {"on_each_member's_sign": {"agree": 3, "disagree": 0}, "on_each_pair's_order": {"agree": 3, "disagree": 0}}, "all methods": {"on_each_member's_sign": {"agree": 3, "disagree": 0}, "on_each_pair's_order": {"agree": 3, "disagree": 0}}, "HSE06-D3(BJ) against r²SCAN+rVV10": {"on_each_member's_sign": {"agree": 3, "disagree": 0}, "on_each_pair's_order": {"agree": 3, "disagree": 0}, "mean_difference": -0.04, "mean_absolute_difference_as_percent_of_the_mean_size": 4.6, "mean_absolute_difference_in_changes_between_members_as_percent_of_their_mean_size": 8.2}, "rev-vdW-DF2 against r²SCAN+rVV10": {"on_each_member's_sign": {"agree": 3, "disagree": 0}, "on_each_pair's_order": {"agree": 3, "disagree": 0}, "mean_difference": 0.0367, "mean_absolute_difference_as_percent_of_the_mean_size": 4.2, "mean_absolute_difference_in_changes_between_members_as_percent_of_their_mean_size": 9.1}, "RPBE against r²SCAN+rVV10": {"on_each_member's_sign": {"agree": 3, "disagree": 0}, "on_each_pair's_order": {"agree": 3, "disagree": 0}, "mean_difference": -0.0633, "mean_absolute_difference_as_percent_of_the_mean_size": 6.8, "mean_absolute_difference_in_changes_between_members_as_percent_of_their_mean_size": 10.9}}}]}